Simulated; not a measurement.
{"formula": "Au5Ge2", "space_group": "C2/c", "property": "orbital make-up of the electronic states", "method": {"name": "r²SCAN, with Löwdin's projections of the states", "program": "our DFT code", "known_error": "In our tests on 61 crystals, our DFT code and VASP agreed within 0.05 eV on a centre and 1 point on a share nine times in ten, but another choice of orbitals often changes a share by 10 to 60% of itself, and typically moves a centre by 0.1 eV, or by 0.3 for an early metal's d and 0.7 for a metal's p."}, "notes": ["Our DFT code projects the states on free atoms' orbitals, made orthogonal by Löwdin's method, and our own script averages over energy, so counts and shares are approximate.", "A shell's centre is the mean energy of the middle 80% of its filled states, over all its element's atoms, and its marks are the means around their 10% and 90% points. Its count includes its share of the bonds, so a formally empty shell has one too.", "Energies are from the Fermi level, and states are counted down to −12 eV, or −17 for Ge 4s and Ge 4p. A shell may have gaps between its marks, so its centre is a mean and needn't be a level. Weight in a distant band can pull a mark far out, and the centre too.", "Densities of states are of both spins, and are converged to about 5%, except beside narrow peaks and in dips. Those at the Fermi level are averaged over about 0.1 eV, so beside a steep edge they take in its tail.", "The rest of the states lies in shells that aren't named, such as most elements' outer s, or in no orbital, as between the atoms. Most metals' empty p shells aren't projected on, so their neighbours' counts and shares take in part of that weight.", "These states are calculated without spin–orbit coupling, which would split Au 5d."], "structure": {"cell": {"a": 15.905, "b": 5.94, "c": 5.724, "beta": 100.12}, "sites": [["Au", "4e", 0, 0.1659, 0.25], ["Au", "8f", 0.0964, 0.494, 0.5525], ["Au", "8f", 0.2437, 0.0407, 0.6274], ["Ge", "8f", 0.1159, 0.1286, 0.8339]], "relaxed_in": "r²SCAN", "starting_structure": "a calculated one from the Alexandria database"}, "values": {"filled_shells": {"Au 5d": {"electrons_per_atom": 9.7, "centre_eV": -4.56, "lower_mark_eV": -6.3, "upper_mark_eV": -2.8}, "Ge 4s": {"electrons_per_atom": 1.7, "centre_eV": -8.39, "lower_mark_eV": -10.9, "upper_mark_eV": -1.7}, "Ge 4p": {"electrons_per_atom": 2.7, "centre_eV": -3.98, "lower_mark_eV": -7.2, "upper_mark_eV": -0.6}}, "states_at_the_fermi_level_per_eV_per_atom": 0.35, "mean_states_per_eV_per_atom_in_ranges_from_the_fermi_level": {"−1.5 to 0 eV": 0.37, "−0.3 to 0 eV": 0.33, "0 to 0.3 eV": 0.34, "0 to 1.5 eV": 0.33}, "shares_at_the_fermi_level_percent": {"Ge 4p": 39, "Au 5d": 21, "Ge 4s": 8, "the rest": 32}, "states_at_the_fermi_level_per_eV_per_atom_of_its_element": {"Au 5d": 0.11, "Ge 4s": 0.097, "Ge 4p": 0.48}}, "ground_state": {"method": "r²SCAN", "program": "our DFT code", "energy_above_hull_meV_per_atom": 82, "magnetic_order": "none"}, "notes_on_the_results": {"notes": ["Within 1.5 eV of the Fermi level the density of states, per eV and atom and averaged over about 0.1 eV, is highest (0.49) at −1.45 eV. Within 1.5 eV of the Fermi level it is lowest (0.30) at +0.70 eV."]}, "run_times": {"this_property": ["Our DFT code, r²SCAN single point with density of states (14 atoms, 7×7×7 k-mesh, 12×12×12 k-mesh for the density of states): 2.0 min on 16 vCPUs (Intel Xeon)."]}}